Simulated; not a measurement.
{"material": "I4₁/amd WB(001) on Pm-3n W(100)", "family": "joints between two conductors", "design": {"substrate": "W Pm-3n", "film": "WB", "fit": 1}, "method": "One abrupt interface between two stoichiometric slabs in vacuum, at 0 K, with the film strained to the substrate. Indices are on the axes of each space group's standard setting. Each crystal was relaxed beforehand in r²SCAN+rVV10 in VASP. The learned potential PET-MAD ranked its faces and endings, and with D3 chose the arrangement, and but for magnetic metals and some other magnets set the film's thinning and inner displacements and each slab's far face, which DFT holds as they are. r²SCAN+rVV10 in our DFT code (PAW, 480 eV, dipole correction) relaxed up to 6 Å on each side of the interface, and the same atoms of each slab alone, for up to three pairs of endings. The values are those of the pair with the highest work of separation less the cost of its two cuts, which is the potential's less what the bare slabs gain in DFT.", "check_against_measurements": {"summary": "The works were compared with published values for 30 pairs. The 6 pairs of solid elements, whose values rest on estimated surface energies, were 0.27 J/m² off (root mean square), but the 24 of a metal on a carbide, nitride or boride, mostly measured as liquid drops and then raised by 28% (the median by which the solid metals' calculated surface energies exceed their liquids' measured surface tensions), were 1.3 J/m² too high on average, and their differences hardly beat predicting none (1.15 against 1.26 J/m²). The work functions of 41 faces, nearly all of elements, were 0.31 eV off, and 0.11 eV too low on average. Works between other compounds, and the distance, are unchecked. About a fifth of the library was added after this comparison: most of its magnets, ordered alloys and semimetals, every crystal of over 24 atoms, and those with Pr, Nd or a noble gas.", "properties": {"work of separation": {"bar": "missed, with an error in a change of 1.18 J/m², against a bar of 0.45 and 1.44 for predicting no change", "least_change_taken_as_resolved": "1.45 J/m²"}, "contact potential": {"bar": "missed, with an error in a change of 0.41 eV, against a bar of 0.30 and 0.82 for predicting no change", "least_change_taken_as_resolved": "0.45 eV"}}}, "warnings": ["Nothing tests how far the two crystals would react in time, or whether this interface could be grown. Other faces, endings or oxygen contents can give very different values."], "substrate": {"formula": "W", "space_group": "Pm-3n", "lattice_lengths_A": [5.037, 5.037, 5.037], "face": "(100)", "cells_in_the_ending": 1, "outer_planes_before_relaxing": "W₃, W at 1.3 Å, W₃ at 2.5 Å", "bare_work_function_eV": 5.13}, "film": {"formula": "WB", "space_group": "I4_1/amd", "lattice_lengths_A": [3.123, 3.123, 16.836], "face": "(001)", "cells_in_the_ending": 1, "outer_planes_before_relaxing": "B, W at 0.7 Å, W at 2.5 Å", "on_the_relaxed_bare_face": "each element's outermost atom lies at a depth of 0.0 Å for B and 0.4 Å for W", "note": "The lattice lengths are the unstrained crystal's, and the bare levels the strained film's.", "bare_work_function_eV": 4.66}, "fit": "5 cells of WB(001) on 2 of W(100), with [120] along [011], in 50.7 Å² and 100 atoms; the film is strained by +2.0% and +2.0% in the plane and −1.3% along its normal", "values": {"work_of_separation_J_per_m2": 6.16, "shortest_distance_across_A": 2.26, "contact_potential_eV": -0.46}, "standard_errors": {}, "definitions": {"work_of_separation_J_per_m2": "The energy to part the interface into two relaxed slabs, with the film still strained.", "shortest_distance_across_A": "The shortest distance between an atom of the substrate and one of the film.", "contact_potential_eV": "The film's work function less the substrate's, on the bare faces that join."}, "search": ["the learned potential PET-MAD, with D3's dispersion, relaxed 32 placings of 2 pairs of endings, and has a work of separation of 6.34 J/m² for this one", "W ends, before relaxing and in one cell of its face, in W₃, W at 1.3 Å, W₃ at 2.5 Å", "WB ends, before relaxing and in one cell of its face, in B, W at 0.7 Å, W at 2.5 Å"], "other_endings": [], "bonding": "shortest distance across 2.26 Å (B–W, the film's atom first); contacts within 1.17 times their covalent radii and 0.7 Å of both atoms' shortest: B–W 23.6 per nm² at 2.26–2.67 Å, W–W 15.8 per nm² at 2.72–2.80 Å", "structure": {"cell_A": [[5.037, 5.037, 0.0], [-5.037, 5.037, 0.0], [0.0, 0.0, 38.4]], "symbols": "W W W W W W W W W W W W W W W W W W W W W W W W W W W W W W W W W W W W W W W W B W W B B W W B B W W B B W W B B W W B B W W B B W W B B W W B B W W B B W W B B W W B B W W B B W W B B W W B B W W B", "substrate_atoms": 40, "positions_from_the_learned_potential_A": [[-0.01, 2.52, 7.2], [-5.04, 5.04, 8.17], [-2.52, 6.29, 8.41], [2.52, 3.79, 8.41], [-0.0, 2.52, 9.58], [2.52, 2.52, 10.86], [-3.78, 5.04, 10.83], [-1.25, 5.04, 10.83], [0.0, 2.52, 12.12], [0.0, 0.0, 13.36], [-2.52, 6.3, 13.36], [2.52, 3.78, 13.36], [-0.0, 2.52, 14.68], [2.52, 2.52, 15.82], [-3.78, 5.03, 15.84], [-1.26, 5.05, 15.85], [0.0, 2.53, 17.3], [-0.0, 10.07, 18.33], [-2.62, 6.3, 18.25], [2.61, 3.77, 18.25], [-0.01, 7.55, 7.2], [0.0, 5.04, 8.17], [2.52, 6.29, 8.41], [-2.52, 3.79, 8.41], [-0.0, 7.55, 9.58], [-2.52, 2.52, 10.86], [1.25, 5.04, 10.83], [3.79, 5.04, 10.83], [0.0, 7.55, 12.12], [0.0, 5.04, 13.36], [2.52, 6.3, 13.36], [-2.52, 3.78, 13.36], [0.0, 7.55, 14.67], [-2.52, 2.52, 15.84], [1.26, 5.03, 15.84], [3.78, 5.05, 15.84], [-0.0, 7.55, 17.28], [-0.0, 5.04, 18.37], [2.46, 6.3, 18.26], [-2.46, 3.77, 18.25], [1.51, 4.54, 31.2], [0.5, 6.55, 30.72], [1.51, 4.54, 28.92], [-0.51, 3.53, 28.31], [-0.0, 5.04, 27.22], [-1.01, 7.06, 26.54], [-0.01, 5.04, 24.79], [1.0, 3.03, 24.12], [-0.51, 3.52, 23.05], [-1.5, 5.55, 22.39], [-0.5, 3.45, 20.57], [-1.51, 5.48, 20.05], [-0.51, 8.57, 31.2], [3.52, 5.54, 30.72], [-0.5, 8.57, 28.92], [2.51, 2.52, 28.31], [3.02, 4.04, 27.22], [2.01, 6.05, 26.54], [3.01, 4.04, 24.79], [-1.01, 7.06, 24.12], [2.51, 2.52, 23.09], [1.49, 4.54, 22.39], [2.52, 2.52, 20.68], [1.5, 4.6, 20.05], [0.5, 1.51, 31.2], [-0.51, 3.53, 30.72], [0.5, 1.52, 28.92], [3.52, 5.55, 28.31], [-1.01, 2.02, 27.22], [-2.02, 4.04, 26.54], [-1.01, 2.02, 24.8], [-0.01, 0.01, 24.13], [3.51, 5.55, 23.08], [-2.52, 2.52, 22.41], [3.55, 5.52, 20.64], [-2.52, 2.52, 20.14], [-1.52, 5.54, 31.2], [2.51, 2.52, 30.72], [-1.51, 5.55, 28.92], [-3.53, 4.54, 28.31], [-3.03, 6.05, 27.22], [1.0, 3.03, 26.54], [-3.02, 6.05, 24.79], [-2.01, 4.04, 24.12], [-3.52, 4.54, 23.08], [0.49, 1.51, 22.41], [-3.56, 4.57, 20.64], [0.56, 1.56, 19.91], [2.51, 7.56, 31.2], [-3.53, 4.54, 30.72], [-2.52, 2.52, 28.92], [0.5, 6.55, 28.31], [1.0, 8.07, 27.22], [-0.0, 0.01, 26.54], [1.0, 8.07, 24.8], [2.0, 6.05, 24.12], [0.5, 6.56, 23.05], [-0.51, 8.58, 22.41], [0.5, 6.62, 20.57], [-0.57, 8.52, 19.93]], "relaxed_positions_A": [[-0.01, 2.52, 7.2], [-5.04, 5.04, 8.17], [-2.52, 6.29, 8.41], [2.52, 3.79, 8.41], [-0.0, 2.52, 9.58], [2.52, 2.52, 10.86], [-3.78, 5.04, 10.83], [-1.25, 5.04, 10.83], [0.0, 2.52, 12.12], [0.0, 0.0, 13.36], [-2.52, 6.3, 13.36], [2.52, 3.78, 13.36], [-0.0, 2.52, 14.68], [2.52, 2.52, 15.83], [-3.78, 5.03, 15.84], [-1.25, 5.05, 15.85], [-0.0, 2.52, 17.27], [-0.0, 10.07, 18.32], [-2.6, 6.3, 18.28], [2.6, 3.78, 18.28], [-0.01, 7.55, 7.2], [0.0, 5.04, 8.17], [2.52, 6.29, 8.41], [-2.52, 3.79, 8.41], [-0.0, 7.55, 9.58], [-2.52, 2.52, 10.86], [1.25, 5.04, 10.83], [3.79, 5.04, 10.83], [0.0, 7.55, 12.12], [0.0, 5.04, 13.36], [2.52, 6.3, 13.36], [-2.52, 3.78, 13.36], [0.0, 7.55, 14.68], [-2.52, 2.52, 15.85], [1.25, 5.03, 15.85], [3.78, 5.04, 15.84], [-0.0, 7.56, 17.27], [-0.0, 5.04, 18.38], [2.46, 6.3, 18.28], [-2.46, 3.78, 18.28], [1.51, 4.53, 31.22], [0.5, 6.55, 30.74], [1.51, 4.54, 28.94], [-0.51, 3.53, 28.33], [-0.0, 5.04, 27.24], [-1.01, 7.05, 26.57], [-0.0, 5.04, 24.81], [1.0, 3.03, 24.14], [-0.5, 3.52, 23.05], [-1.5, 5.53, 22.4], [-0.49, 3.44, 20.57], [-1.51, 5.49, 20.08], [-0.51, 8.56, 31.22], [3.52, 5.54, 30.74], [-0.5, 8.57, 28.94], [2.52, 2.52, 28.33], [3.02, 4.03, 27.24], [2.01, 6.05, 26.57], [3.02, 4.04, 24.81], [-1.0, 7.05, 24.14], [2.52, 2.52, 23.09], [1.49, 4.55, 22.4], [2.52, 2.52, 20.69], [1.5, 4.59, 20.08], [0.5, 1.51, 31.22], [-0.51, 3.53, 30.74], [0.5, 1.51, 28.94], [3.52, 5.54, 28.33], [-1.01, 2.02, 27.24], [-2.02, 4.03, 26.57], [-1.01, 2.02, 24.81], [-0.0, 0.0, 24.15], [3.51, 5.55, 23.08], [-2.52, 2.52, 22.42], [3.57, 5.52, 20.65], [-2.52, 2.52, 20.17], [-1.51, 5.54, 31.22], [2.51, 2.52, 30.74], [-1.51, 5.54, 28.94], [-3.53, 4.54, 28.33], [-3.02, 6.05, 27.24], [1.01, 3.02, 26.57], [-3.02, 6.04, 24.81], [-2.01, 4.03, 24.14], [-3.52, 4.53, 23.08], [0.51, 1.5, 22.42], [-3.57, 4.56, 20.65], [0.56, 1.53, 19.97], [2.52, 7.56, 31.22], [-3.53, 4.53, 30.74], [-2.52, 2.52, 28.94], [0.5, 6.55, 28.33], [1.01, 8.06, 27.24], [-0.0, 0.0, 26.57], [1.0, 8.06, 24.81], [2.01, 6.05, 24.14], [0.5, 6.56, 23.05], [-0.52, 8.58, 22.43], [0.49, 6.64, 20.57], [-0.57, 8.55, 19.97]], "largest_force_eV_per_A": 0.075}, "run_times": ["structure search with the learned potential PET-MAD and D3 (100 atoms): 177 s on 16 vCPUs (AMD EPYC).", "r²SCAN+rVV10 relaxation of a slab in our DFT code, 3 runs (40 to 100 atoms): 68 to 184 s each on 16 vCPUs (Intel Xeon).", "r²SCAN+rVV10 single point of a slab in our DFT code, 3 runs (40 to 100 atoms): 49 to 656 s each on 16 vCPUs (Intel Xeon)."]}